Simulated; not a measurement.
{"step": "Al(CH3CH(CH2)CH3)2Cl* → Al(CH3CH(CH2)CH3)Cl* + CH3CH(CH2)CH3*", "abbreviations": {"CH3CH(CH2)CH3": "isobutyl, C4H9"}, "face": "Al₃Ti(110)", "about": "Part of a network of reactions for the thermal atomic layer deposition of Al3Ti on itself. The slab was cut from the crystal at rev-vdW-DF2's lattice (a = 3.833, c = 8.610 Å), and is 8.1 Å thick, with its lowest 57% of atoms held and Al outermost. In rev-vdW-DF2 it had the lowest surface energy of 23 endings of 9 low-index faces that aren't polar, each in its smallest cell, at chemical potentials midway between those of the film's equilibria with its two neighbouring solids. In rev-vdW-DF2's tests of this slab with Cl, CO and an adatom, a finer k-mesh than the energies' moved an energy of adsorption by up to 0.03 eV (1.9%), a wider cell (where the site was the same) by 0.007 eV (0.5%), and more held layers by 0.07 eV (4.5%), where the percentages are of those energies' mean size.", "method": "Plane-wave PAW DFT in our DFT code. rev-vdW-DF2 made the structures and vibrations, from starts that learned potentials proposed, and r²SCAN+rVV10, optB88-vdW and RPBE are single points on those structures. optB88-vdW is close kin to rev-vdW-DF2, so their agreement shows little, and RPBE has no dispersion, so it binds large fragments too weakly. A star marks what is adsorbed. Each fragment is alone in its cell on a clean face, where a film that grows is crowded and rough. Energies are electronic, with no zero-point energy unless they say so. The slab is Al88Ti24, with its lowest 64 atoms held, in a cell of 1.87 nm² by 27.5 Å, with a dipole correction. Its k-mesh is 2×2 shifted for structures and 2×2 shifted for energies, which are extrapolated from a Gaussian smearing of 0.2 eV. Each energy had a search for lower electronic states. rev-vdW-DF2's also tested for a magnet, and the other methods have spin only where it found one. Wavenumbers are with the slab held still, so by the reduced mass the stretch of a bond to one of its atoms is too low, by up to about half where that atom is much the lighter. Reactants and products are each at their lowest found, and apart, from runs that aren't among those timed here. Free molecules and solids were relaxed in rev-vdW-DF2 too, in cells and meshes of their own, and each method has one cutoff for them and the slab. Atoms count as bonded within 1.22 times the sum of their covalent radii plus 0.1 Å, and hollows of different stacking aren't told apart.", "search": "The learned potential PET-MAD began 18 scans and 40 guesses with the bonds half made, and refined the lowest, which it also tried at 24 other places. Another learned potential climbed from 32 copies of the lowest tops. DFT tried 4 of the lowest paths, and a lower one may exist. Moves between sites and conformers are taken to be faster than the step. One calculator jumped between all these structures, which is the likely cause of any warning on its trajectory's energy.", "known_errors": ["Against 15 barriers of small molecules on Ru, Rh, Ir and NiAl, derived from measurements (three are those of functionals that match molecular beams, one of them RPBE), the mean absolute error was 0.41 eV (46% of the mean size) in rev-vdW-DF2, 0.50 (55%) in r²SCAN+rVV10, 0.35 (39%) in optB88-vdW and 0.16 (18%) in RPBE. On average rev-vdW-DF2 put the 7 from the gas 0.56 eV (77%) too low, the 5 splittings on the surface 0.29 eV (31%) too low and the 3 recombinations 0.28 eV (22%) too high. In rev-vdW-DF2, 29 differences between them of over 0.2 eV (0.87 on average) were 58% off, and 86% had the right sign. So rev-vdW-DF2 missed our pass mark (0.2 eV and 25%, with differences under 50% off and 85% right in sign). RPBE met it. Trends between faces are barely tested. No measured case had a halogen, a precursor or a large ligand, or was on Mo or a silicide.", "In all 26 whole reactions that were checked against tabulated enthalpies (of metal halides, carbonyls and RuO₄), all four methods put the way from the gaseous precursor to the film too far uphill, by a mean 1.6 to 1.9 eV a molecule (47% to 57% of the mean size). Their spread doesn't show this error, and how it's shared among the steps is unknown.", "A random 162 steps were searched again on PET-MAD alone, about three times as hard and from another seed. In rev-vdW-DF2 its top was over 0.1 eV lower (about 14% of a typical barrier) in 24, and that much higher in 11. Only 10 of the lower ones were converged saddles that lead to the products, and those were at most 0.5 eV lower.", "As a test of the program alone, VASP made r²SCAN+rVV10 single points on the same structures for 1099 steps of smaller fragments without spin. Its barriers differed from our DFT code's by a mean 0.004 eV (0.6% of their mean size), and by at most 0.03."], "outcome": "The top is a saddle that was converged on DFT's forces, with a negative curvature along its mode. DFT relaxations from its two sides gave the structures before and after it. Those could stop at 0.05 eV/Å, so either may be a shelf and no true minimum.", "top_above_the_reactants_eV": {"rev-vdW-DF2": 0.15, "r²SCAN+rVV10": 0.14, "optB88-vdW": 0.14, "RPBE": 0.09, "range": "0.06 eV, 46% of their mean size (0.01 eV without RPBE)"}, "top_above_the_free_molecule_eV": {"rev-vdW-DF2": -1.32, "r²SCAN+rVV10": -1.43, "optB88-vdW": -1.35, "RPBE": 0.11, "range": "1.54 eV, 146% of their mean size (0.11 eV without RPBE)", "signs": "differ, but only by RPBE's"}, "reaction_energy_eV": {"rev-vdW-DF2": -0.17, "r²SCAN+rVV10": -0.09, "optB88-vdW": -0.17, "RPBE": -0.48, "range": "0.39 eV, 171% of their mean size (0.08 eV without RPBE)", "signs": "agree"}, "rates": {"about": "By transition-state theory, at kT/h over the highest in free energy of the top and the two sides, with no tunnelling, diffusion or count of equivalent paths. Where two fragments meet, a constant is per site, and is to be multiplied by both coverages. The adsorbate's atoms vibrate harmonically on a rigid slab, with imaginary modes and those under 50 cm⁻¹ raised to that, which understates the entropy of what is loosely bound.", "°C": [200, 300, 400], "forward": {"rev-vdW-DF2_zero_point_change_to_the_top_eV": 0.01, "rev-vdW-DF2_prefactor_over_the_top_at_300_°C_per_s": "1.6e+12", "log10_rate_constant_per_s": {"rev-vdW-DF2": [10.6, 10.9, 11.1], "r²SCAN+rVV10": [10.6, 10.9, 11.1], "optB88-vdW": [10.6, 10.9, 11.1], "RPBE": [11.1, 11.3, 11.5], "range": [0.5, 0.4, 0.4], "range_without_RPBE": [0.0, 0.0, 0.0]}}, "backward": {"rev-vdW-DF2_zero_point_change_to_the_top_eV": 0.03, "rev-vdW-DF2_prefactor_over_the_top_at_300_°C_per_s": "2.4e+11", "log10_rate_constant_per_s": {"rev-vdW-DF2": [7.8, 8.4, 8.8], "r²SCAN+rVV10": [8.7, 9.1, 9.5], "optB88-vdW": [7.8, 8.4, 8.8], "RPBE": [5.0, 6.1, 6.9], "range": [3.7, 3.0, 2.6], "range_without_RPBE": [0.9, 0.7, 0.7]}}, "from_the_gas": {"about": "Of an ideal gas that is trapped at every collision, and then either leaves or takes this step, on 15 sites a nm².", "collisions_per_site_and_s_at_10_Pa": [6100.0, 5500.0, 5100.0], "log10_chance_per_collision": {"rev-vdW-DF2": [0.0, 0.0, 0.0], "r²SCAN+rVV10": [0.0, 0.0, 0.0], "optB88-vdW": [0.0, 0.0, 0.0], "RPBE": [-8.4, -8.0, -7.7], "range": [8.4, 8.0, 7.7], "range_without_RPBE": [0.0, 0.0, 0.0]}}}, "in_rev-vdW-DF2": {"apart": {"Al(CH3CH(CH2)CH3)2Cl*": "Al to 3 Al and 1 Ti; C to 1 Al; Cl to 1 Al", "Al(CH3CH(CH2)CH3)Cl*": "Al to 4 Al and 1 Ti; Cl to 1 Al", "CH3CH(CH2)CH3*": "C to 1 Al"}, "along_the_path": {"before": {"eV_against_the_top_on_the_structures_mesh": 0.0, "parting_Al1–C15_Å": 2.27, "bonded": "Al to 3 Al and 1 Ti; C to 1 Al; Cl to 1 Al"}, "top": {"eV_against_the_top_on_the_structures_mesh": 0.0, "parting_Al1–C15_Å": 2.33, "bonded": "Al to 3 Al and 1 Ti; C to 1 Al; Cl to 1 Al"}, "after": {"eV_against_the_top_on_the_structures_mesh": -0.25, "parting_Al1–C15_Å": 3.48, "bonded": "Al to 4 Al and 1 Ti; C to 1 Al; Cl to 1 Al"}}, "at_the_top": {"bonds_to_the_slab_Å": {"Al1–Al(s)": [2.69, 2.96, 3.05], "Al1–Ti(s)": [2.85], "C15–Al(s)": [2.21], "Cl28–Al(s)": [2.4]}, "own_bonds_Å": {"Al1–C2": 2.02, "C2–C5": 1.54, "C5–C7": 1.53, "C5–C11": 1.53, "Al1–C15": 2.33, "C15–C18": 1.54, "C18–C20": 1.53, "C18–C24": 1.53, "Al1–Cl28": 2.39}, "bader_charge_e": -1.0, "bader_charges_e": {"Al1": 1.42, "C2": -0.66, "C5": 0.09, "C7": 0.01, "C11": 0.02, "C15": -0.82, "C18": 0.09, "C20": 0.02, "C24": 0.01, "Cl28": -0.88}, "work_function_eV": {"clean": 4.31, "with_it": 4.2}, "d_band_centre_of_the_bonded_atoms_when_clean_eV": 1.23, "largest_move_of_a_slab_atom_Å": 0.21, "wavenumbers_cm-1": "31 35 44 60 66 79 88 96 112 120 133 161 172 187 208 233 247 252 264 291 300 336 365 380 393 473 483 536 552 653 786 800 897 904 920 937 942 944 985 1009 1023 1052 1146 1158 1166 1170 1190 1195 1297 1299 1313 1322 1339 1343 1354 1361 1366 1382 1429 1430 1435 1442 1446 1450 1451 1454 2797 2855 2870 2898 2900 2914 2921 2924 2933 2942 2967 2980 2987 2991 2992 2995 3000 3004", "structure_Å": "Al1 0.00 0.00 1.57; C2 1.20 -1.04 2.81; H3 1.75 -1.72 2.12; H4 1.96 -0.32 3.16; C5 0.74 -1.88 4.02; H6 1.66 -2.33 4.46; C7 -0.17 -3.05 3.63; H8 -0.41 -3.67 4.51; H9 -1.12 -2.70 3.20; H10 0.32 -3.70 2.89; C11 0.11 -1.03 5.13; H12 0.76 -0.19 5.41; H13 -0.86 -0.62 4.80; H14 -0.07 -1.63 6.03; C15 0.39 2.15 2.38; H16 0.79 3.14 2.07; H17 1.32 1.66 2.74; C18 -0.54 2.43 3.58; H19 -0.89 1.46 3.98; C20 0.25 3.13 4.70; H21 0.61 4.11 4.35; H22 -0.39 3.30 5.58; H23 1.12 2.54 5.01; C24 -1.77 3.24 3.19; H25 -2.37 2.73 2.43; H26 -1.47 4.23 2.80; H27 -2.42 3.42 4.06; Cl28 -2.23 -0.29 2.38; Ti(s) -0.06 -0.20 -1.27; Al(s) 2.37 0.61 -0.10; Al(s) -2.48 -0.99 0.10; Al(s) 0.14 2.30 0.19"}}, "notes": ["Whatever has over nine atoms other than H is in a wider cell than the rest. Each energy is taken against its own cell's clean slab.", "No barrier was sought between the gas and its adsorbed state."], "doubts": ["Some of these results are doubtful; see the notes after them."], "notes_on_the_results": {"doubts": ["On a rigid slab the saddle has no imaginary mode, so its lowest one is left out of the rates."]}, "run_times": ["a search for a fragment's poses with the learned potential PET-MAD (140 atoms): 1,749 s on 16 vCPUs (Intel Xeon).", "a search for a step's saddles with the learned potential PET-MAD (140 atoms): 1,801 s on 16 vCPUs (Intel Xeon).", "rev-vdW-DF2 search for a saddle and its ends in our DFT code, with the learned potential PET-MAD choosing the steps, 2 runs (140 atoms): 532 to 1,018 s each on 16 vCPUs (AMD EPYC).", "rev-vdW-DF2 relaxation of a slab in our DFT code (112 atoms): 39 s on 16 vCPUs (AMD EPYC).", "rev-vdW-DF2 single point on a slab in our DFT code, with a search for lower electronic states, 3 runs (112 to 140 atoms): 21 to 290 s each on 16 vCPUs (AMD EPYC).", "r²SCAN+rVV10 single point on a slab in our DFT code, with a search for lower electronic states, 2 runs (112 to 140 atoms): 121 to 180 s each on 16 vCPUs (AMD EPYC, Intel Xeon).", "optB88-vdW single point on a slab in our DFT code, with a search for lower electronic states, 2 runs (112 to 140 atoms): 41 to 76 s each on 16 vCPUs (AMD EPYC, Intel Xeon).", "RPBE single point on a slab in our DFT code, with a search for lower electronic states, 2 runs (112 to 140 atoms): 27 to 70 s each on 16 vCPUs (AMD EPYC, Intel Xeon).", "searches for saddles and their ends with a learned potential, and not DFT (140 atoms): 40 s on one shared H100.", "rev-vdW-DF2 force constants of an adsorbate by finite differences in our DFT code, 5 runs (140 atoms): 734 to 1,312 s each on 16 vCPUs (AMD EPYC, Intel Xeon)."]}